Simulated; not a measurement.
{"guest": "Zr", "face": "Rh(111)", "about": "Zr in place of Rh, from the face inwards. That bears on whether it gathers at the face of a growing film of Rh, or is buried in it. The face was cut from the crystal with a = 3.81 Å. In r²SCAN+rVV10 a thinner clean slab has a lower magnetic state, which isn't used.", "method": "Plane-wave PAW DFT in VASP 6.6.1, with its usual datasets at 450 eV. rev-vdW-DF2 made the structures, from the proposals of the learned potential PET-MAD. RPBE, BEEF-vdW and r²SCAN+rVV10 are single points on those, with all lengths scaled to each one's own lattice. The face is an ideal one, in a small cell with no other defect, and energies are electronic unless they say otherwise. The slab is Rh54, 10.9 Å thick with its lowest 18 atoms held, in a cell of 0.56 nm² by 24.5 Å. Its k-mesh is 3×3 for structures and 4×4 shifted for energies, which are extrapolated from a Gaussian smearing of 0.2 eV, and have a dipole correction. The slab's runs have no spin, and each state was tested for a magnet from one start in rev-vdW-DF2. Against rev-vdW-DF2's, lengths are +1.2% in RPBE, +1.2% in BEEF-vdW, -0.3% in r²SCAN+rVV10. The guest is counted from solid Zr, and the atom that it replaces from solid Rh.", "search": "One Rh atom was replaced in each of 3 of its planes. At each site, PET-MAD relaxed 32 starts up to 1.5 Å off the site, and DFT the lowest one or two that stayed within 2.4 Å of it and left the other atoms on theirs. Any structure in which whole planes of the film had slid was set aside, even if lower, since these values are for the unfaulted film. The guest may be lower between the atoms, on top of the face, or where a neighbour has filled the site, none of which is sought here, and nor is any barrier.", "known_errors": ["Our check against measurements, mostly quoted ones, had only lone atoms in pure metals, with no halogen and only two on a lattice site. It added the interstitials' zero-point energies. For the deepest H's energy against the enthalpy of solution in the bulk, in 14 cases (H), rev-vdW-DF2 was off by a mean 0.11 eV (24% of their mean size), and by 21% in the changes between them, which met our mark. The first figure is 42% in RPBE, 52% in BEEF-vdW and 23% in r²SCAN+rVV10. For the face's state against the deepest, beside the enthalpy of segregation, in 15 cases (C, S, Si and H), rev-vdW-DF2 was off by a mean 0.29 eV (23% of their mean size), and by 56% in the changes between them, which missed our mark. The first figure is 25% in RPBE, 25% in BEEF-vdW and 30% in r²SCAN+rVV10. Those on a lattice site were off by 0.70 eV (50%) and 0.75 eV (79%), against measurements that we had marked beforehand as weak.", "In random samples, the differences between a case's states and tops moved by a mean 0.01 eV (1% of their mean size) and at most 0.10 eV, in 174 cases, with two more k-points each way in rev-vdW-DF2. Lone atoms' formation energies then moved by a mean 0.01 eV (1% of their mean size) and at most 0.14 eV, in 171 cases. The Bader charges' grid wasn't tested.", "Our DFT code, a second code with its own datasets, differed on the energies between states and tops by a mean 0.02 eV (1% of their mean size) and at most 0.14 eV, in 122 cases, and in r²SCAN+rVV10 by a mean 0.02 eV (1% of their mean size) and at most 0.15 eV, in 122 cases. It didn't repeat the formation energies.", "On lattice sites, a larger slab moved those differences in rev-vdW-DF2 by a mean 0.11 eV (13% of their mean size) and at most 0.53 eV, in 18 cases, and the formation energies by a mean 0.09 eV (5% of their mean size) and at most 0.59 eV, in 20 cases.", "Between the atoms, a larger slab moved those differences in rev-vdW-DF2 by a mean 0.08 eV (4% of their mean size) and at most 0.37 eV, in 9 cases, and the formation energies by a mean 0.05 eV (4% of their mean size) and at most 0.20 eV, in 9 cases.", "With three times the starts, on the same potential, 1 of 119 states and 1 of 15 tops were new or over 0.05 eV lower."], "sites": [{"site_under_the_outermost_atoms_Å": 0.0, "the_guest_lies": "in the site", "formation_energy_eV": {"rev-vdW-DF2": -2.56, "RPBE": -2.36, "BEEF-vdW": -2.41, "r²SCAN+rVV10": -2.71, "range": "0.35 eV, 14% of their mean size", "signs": "agree"}, "energy_over_that_at_4.3_Å_eV": {"rev-vdW-DF2": -0.44, "RPBE": -0.27, "BEEF-vdW": -0.21, "r²SCAN+rVV10": -0.48, "range": "0.27 eV, 77% of their mean size", "signs": "agree"}, "in_rev-vdW-DF2": {"move_off_the_site_Å": 0.24, "height_over_the_clean_face's_outermost_atoms_Å": 0.24, "nearest_neighbours_Å": {"Rh": [2.72, 2.72, 2.72, 2.72, 2.72, 2.72, 2.82, 2.82, 2.82]}, "bader_charge_e": 1.53, "largest_move_of_a_film_atom_Å": 0.03, "it_and_its_neighbours_Å": "Zr 0.00 0.00 0.24; Rh 1.35 2.35 0.01; Rh 2.71 -0.01 0.01; Rh -1.35 2.35 0.01; Rh 1.36 -2.34 0.01; Rh -2.71 -0.01 0.01; Rh -1.36 -2.34 0.01; Rh 1.33 0.77 -2.13; Rh -1.33 0.77 -2.13; Rh 0.00 -1.54 -2.13"}}, {"site_under_the_outermost_atoms_Å": 2.2, "the_guest_lies": "in the site", "formation_energy_eV": {"rev-vdW-DF2": -2.69, "RPBE": -2.65, "BEEF-vdW": -2.74, "r²SCAN+rVV10": -2.86, "range": "0.21 eV, 8% of their mean size", "signs": "agree"}, "energy_over_that_at_4.3_Å_eV": {"rev-vdW-DF2": -0.57, "RPBE": -0.56, "BEEF-vdW": -0.55, "r²SCAN+rVV10": -0.63, "range": "0.08 eV, 14% of their mean size", "signs": "agree"}, "in_rev-vdW-DF2": {"move_off_the_site_Å": 0.1, "height_over_the_clean_face's_outermost_atoms_Å": -2.05, "nearest_neighbours_Å": {"Rh": [2.67, 2.67, 2.67, 2.69, 2.69, 2.69, 2.69, 2.69, 2.69, 2.79, 2.79, 2.79]}, "bader_charge_e": 1.6, "largest_move_of_a_film_atom_Å": 0.11, "it_and_its_neighbours_Å": "Zr 0.00 0.00 -2.05; Rh -1.37 -0.79 0.10; Rh 1.37 -0.79 0.10; Rh 0.00 1.58 0.10; Rh 2.69 0.00 -2.14; Rh 1.35 2.33 -2.14; Rh 1.34 -2.33 -2.14; Rh -1.35 2.33 -2.14; Rh -1.34 -2.33 -2.14; Rh -2.69 0.00 -2.14; Rh 1.36 0.78 -4.36; Rh 0.00 -1.57 -4.36; Rh -1.36 0.78 -4.36"}}, {"site_under_the_outermost_atoms_Å": 4.3, "the_guest_lies": "in the site", "formation_energy_eV": {"rev-vdW-DF2": -2.12, "RPBE": -2.09, "BEEF-vdW": -2.19, "r²SCAN+rVV10": -2.24, "range": "0.15 eV, 7% of their mean size", "signs": "agree"}, "in_rev-vdW-DF2": {"move_off_the_site_Å": 0.03, "height_over_the_clean_face's_outermost_atoms_Å": -4.31, "nearest_neighbours_Å": {"Rh": [2.7, 2.7, 2.7, 2.7, 2.7, 2.7, 2.74, 2.74, 2.74, 2.75, 2.75, 2.75]}, "bader_charge_e": 1.58, "largest_move_of_a_film_atom_Å": 0.1, "it_and_its_neighbours_Å": "Zr 0.00 0.00 -4.31; Rh -1.35 -2.33 -4.31; Rh -2.70 0.00 -4.31; Rh 1.35 -2.33 -4.31; Rh -1.35 2.34 -4.31; Rh 2.70 0.00 -4.31; Rh 1.35 2.34 -4.31; Rh -1.35 -0.78 -2.06; Rh 1.35 -0.78 -2.06; Rh 0.00 1.56 -2.06; Rh 0.00 -1.57 -6.56; Rh -1.36 0.78 -6.56; Rh 1.36 0.78 -6.56"}}], "run_times": ["rev-vdW-DF2 single points on a crystal at several volumes in VASP, 2 runs (1 to 2 atoms): 289 to 361 s each on 16 vCPUs (AMD EPYC, Intel Xeon).", "RPBE single points on a crystal at several volumes in VASP, 2 runs (1 to 2 atoms): 28 to 52 s each on 16 vCPUs (Intel Xeon).", "BEEF-vdW single points on a crystal at several volumes in VASP, 2 runs (1 to 2 atoms): 242 to 356 s each on 16 vCPUs (Intel Xeon).", "r²SCAN+rVV10 single points on a crystal at several volumes in VASP, 2 runs (1 to 2 atoms): 82 to 272 s each on 16 vCPUs (AMD EPYC).", "a search with the learned potential PET-MAD, 4 runs (54 atoms): 53 to 68 s each on 16 vCPUs (AMD EPYC).", "rev-vdW-DF2 relaxation of a slab in VASP, with the learned potential PET-MAD choosing the steps, 5 runs (54 atoms): 796 to 1,322 s each on 16 vCPUs (AMD EPYC, Intel Xeon).", "rev-vdW-DF2 single point on a slab in VASP, with Bader's charges by critic2, 4 runs (54 atoms): 757 to 1,159 s each on 16 vCPUs (AMD EPYC, Intel Xeon).", "RPBE, BEEF-vdW and r²SCAN+rVV10 single points on a slab in VASP, 4 runs (54 atoms): 2,144 to 4,961 s each on 16 vCPUs (AMD EPYC).", "rev-vdW-DF2 test for spin in VASP, 4 runs (54 atoms): 1,843 to 7,492 s each on 16 vCPUs (AMD EPYC, Intel Xeon)."]}